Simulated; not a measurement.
{"material": "amorphous C₇₂H₂₈ at 2.044 g/cm³", "nominal_atomic_percent": {"C": 72.0, "H": 28.0}, "how_its_cells_were_made": "Learned potentials (NEPs) cooled 6 melts of about 121 atoms (starting temperature 4000 K) at 35 to 560 K/ps, at the stated density. Of several coolings of each, the amorphous one of lowest energy was annealed by the learned potential PET-MAD. The amorphous ones were 5 from NEP89. VASP, in r²SCAN+rVV10 without spin, then relaxed each glass's atoms at 0 K. Springs hindered gas molecules from forming while it was hot. The density is an input. So fast a quench leaves far more dangling bonds than a real film has, and the composition may really crystallise or unmix.", "remarks": ["Some of these results are doubtful; see the notes after them."], "cell": "Number 2 of 5. One cell's values scatter about the glass's.", "atoms_in_the_cell": {"C": 88, "H": 34}, "structure": {"method": "A learned potential's quench, last relaxed in r²SCAN+rVV10 by our DFT code.", "cubic_cell_side_angstrom": 9.606, "positions_angstrom": {"C": [[9.06, 7.8, 7.42], [4.52, 7.66, 7.99], [0.82, 4.57, 4.89], [3.01, 6.0, 6.45], [0.61, 8.8, 0.99], [3.91, 1.97, 6.87], [0.89, 2.85, 3.04], [4.25, 8.4, 0.69], [0.77, 1.64, 3.96], [8.46, 5.9, 3.33], [6.82, 5.43, 5.44], [8.9, 1.71, 4.59], [3.24, 7.11, 7.44], [7.53, 9.56, 2.27], [2.35, 8.86, 4.64], [0.62, 7.55, 1.57], [2.41, 4.8, 6.77], [7.8, 3.11, 8.92], [3.64, 7.83, 1.75], [9.42, 4.93, 2.73], [6.3, 5.12, 2.07], [1.47, 1.49, 1.15], [8.59, 7.86, 8.89], [0.32, 2.12, 6.8], [8.92, 9.29, 7.15], [6.48, 9.53, 3.12], [7.48, 1.67, 6.76], [4.38, 4.9, 9.37], [4.87, 7.3, 9.41], [8.66, 6.58, 0.02], [5.81, 2.17, 2.44], [4.5, 8.15, 5.38], [4.59, 0.17, 0.49], [1.17, 4.03, 0.86], [0.94, 0.38, 1.76], [1.81, 1.63, 5.06], [8.79, 2.02, 6.06], [9.56, 8.96, 9.35], [9.1, 7.48, 5.12], [0.06, 6.38, 0.9], [1.64, 2.59, 6.18], [6.86, 2.28, 1.47], [4.83, 3.18, 2.63], [3.87, 6.4, 1.75], [0.86, 0.36, 3.16], [3.63, 5.44, 4.15], [2.41, 1.36, 0.03], [4.04, 5.51, 2.8], [3.85, 1.26, 0.23], [4.62, 9.25, 6.24], [2.37, 3.96, 7.99], [5.57, 0.99, 3.12], [1.32, 8.77, 3.69], [1.64, 4.03, 5.83], [3.15, 6.36, 5.04], [5.23, 8.71, 7.47], [4.31, 6.07, 0.4], [1.7, 4.38, 9.14], [7.26, 2.18, 8.15], [8.38, 7.12, 6.28], [6.94, 4.75, 0.92], [0.47, 4.06, 3.62], [3.28, 7.82, 4.84], [6.26, 2.2, 5.95], [9.2, 7.05, 3.84], [2.06, 7.8, 7.7], [7.14, 8.21, 8.84], [7.13, 3.38, 0.6], [1.92, 1.72, 8.44], [0.34, 5.04, 1.46], [0.59, 1.51, 8.05], [1.22, 2.8, 1.67], [9.53, 0.31, 8.36], [0.82, 7.25, 7.43], [7.33, 5.87, 9.56], [5.07, 2.63, 6.74], [3.74, 0.69, 6.17], [5.06, 4.49, 2.5], [6.97, 6.04, 2.97], [2.61, 2.53, 7.42], [7.48, 0.09, 6.86], [7.24, 6.32, 6.38], [2.65, 0.56, 5.23], [0.88, 7.47, 3.06], [7.42, 5.18, 4.17], [7.69, 1.04, 1.29], [6.59, 8.97, 7.86], [6.41, 7.25, 0.07]], "H": [[5.89, 4.9, 5.63], [8.74, 1.34, 1.2], [9.53, 9.56, 6.3], [5.24, 7.37, 5.46], [4.42, 2.16, 0.02], [4.65, 0.92, 3.69], [6.63, 3.08, 5.42], [5.65, 0.33, 0.45], [0.28, 8.18, 5.36], [6.54, 6.99, 3.28], [8.51, 0.69, 4.49], [6.32, 8.7, 3.8], [3.25, 8.4, 2.57], [8.25, 2.3, 3.94], [8.65, 3.71, 8.61], [3.85, 2.86, 2.99], [7.53, 0.59, 0.3], [8.21, 8.72, 2.22], [2.15, 8.8, 8.12], [7.4, 4.13, 3.87], [6.38, 1.69, 8.56], [0.79, 6.19, 7.2], [4.8, 4.88, 8.37], [1.49, 5.44, 9.01], [5.99, 1.46, 5.2], [6.62, 6.42, 7.25], [0.67, 5.63, 4.98], [7.2, 9.33, 5.87], [5.14, 3.61, 7.19], [6.53, 7.54, 1.12], [4.15, 3.97, 0.24], [1.63, 6.69, 3.26], [7.16, 5.44, 8.57], [3.84, 4.47, 4.6]]}}, "density": {"method": "It's an input.", "g_per_cm3": 2.04}, "pressure": {"method": "The static pressure at that density, in r²SCAN+rVV10 by our DFT code.", "known_error": "It was within 1.5 GPa of VASP's in 19 films. It depends on the quench, and isn't a prediction of a deposited film's stress.", "gpa": 5.7}, "thermal_conductivity": {"method": "Calculated by the harmonic theory of Allen and Feldman, in r²SCAN+rVV10 without spin, by our plane-wave PAW DFT code. That relaxed the cell's atoms again at its volume, to 0.003 eV/Å, and found its force constants by perturbation theory, at 500 eV and the k-point (¼, ¼, ¼). They were interpolated to 4×4×4 wavevectors. The long-ranged forces of the Born charges are left out in this cell, where the filled and empty levels at that k-point, which may be a defect's, lie within 0.5 eV, and the levels there are smeared by 0.05 eV. A mode's diffusivity sums its couplings to the others by the heat flux, and we gave that sum's delta function a Gaussian's standard deviation of 2.6 meV, which is four spacings of the lower half of the modes. The modes have Bose–Einstein statistics, and the structure is frozen at every temperature. Anharmonicity, the long free paths of sound waves, any electrons' heat and a film's interfaces are left out.", "known_error": "It failed its check, and can read far too low. For 17 films of silicon nitride, silicon and carbon at room temperature, it gave a median 0.7 of the measured value, and 0.4 to 1.0 for eight in ten. It told them apart no better than one constant does. Hydrogenated silicon came out at a third of the measured value, and a bulk diamond-like carbon at under a tenth. Three carbon films read 0.8 to 1.5 at room temperature, and 0.4 to 0.9 at 100 K.", "cautions": ["Some of these results are doubtful; see the notes after them."], "at_300_k_w_per_m_k": 1.21, "along_x_y_and_z_at_300_k_w_per_m_k": [0.991, 1.24, 1.4], "by_temperature_w_per_m_k": {"100 K": 0.362, "150 K": 0.607, "200 K": 0.835, "250 K": 1.04, "300 K": 1.21, "400 K": 1.47, "500 K": 1.65, "600 K": 1.77}, "notes_on_the_results": {"cautions": ["In this cell, halving or doubling the Gaussian changes the value at 100 K by 16%."]}}, "notes_on_the_results": {"remarks": ["1 of the 6 melts ended with crystallites or stacked layers, and is left out.", "The cells together hold free molecules, which a real film might lose: 1 C3H6."]}, "run_times": ["r²SCAN+rVV10 relaxation, perturbation theory and Allen–Feldman sums in our DFT code (122 atoms): 384 s on 16 vCPUs (AMD EPYC)."]}